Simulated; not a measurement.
{"formula": "KNiPdBr6", "space_group": "C2", "property": "band gap", "method": {"name": "HSE06, without phonons or spin–orbit coupling", "program": "dft", "known_error": "In our tests on 44 magnetic insulators of 3d metals, HSE06 missed the measured gap, mostly an edge of absorption, by 0.7 eV on average, and was usually too wide."}, "notes": ["Whether the gap is direct is judged in the zone of the magnetic cell, which is twice as large as the crystal's primitive cell and folds its bands.", "HSE06 can hold up moments and open a false gap in a compound that is really a metal, as many with one d electron or a mixed valence are.", "The remaining notes are on the crystal's structure and ground state.", "r²SCAN+U+rVV10 can choose the wrong magnetic order, or give one to a crystal that really has none."], "caution": "The crystal's structure or ground state is in some doubt; see the notes after the results.", "values": {"band_gap_eV": 1.35, "gap_type": "indirect", "least_direct_gap_eV": 1.43, "sizes_of_the_largest_moments_within_atomic_spheres_μB": {"Ni": 1.65, "Pd": 0.51, "Br": 0.18}}, "structure": {"cell": {"a": 6.706, "b": 11.152, "c": 7.188, "beta": 91.88}, "sites": [["K", "2a", 0, 0, 0], ["Ni", "2b", 0, 0.3336, 0.5], ["Pd", "2b", 0, 0.6715, 0.5], ["Br", "4c", 0.1332, 0.5071, 0.7011], ["Br", "4c", 0.1774, 0.1903, 0.7159], ["Br", "4c", 0.1829, 0.8241, 0.6933]], "relaxed_in": "r²SCAN+U+rVV10 (U = 2.4 eV on Ni)", "starting_structure": "a calculated one from the Alexandria database"}, "ground_state": {"method": "r²SCAN+U+rVV10", "program": "dft", "energy_above_hull_meV_per_atom": 74, "band_gap_eV": 0.5, "magnetic_order": "antiferromagnetic", "kind_of_order_is_decided_in_this_method": false}, "notes_on_the_results": {"notes": ["The remaining notes are on the crystal's structure and ground state.", "The magnetic order is undecided, since the lowest states are too close to rank with confidence.", "The gap depends on the order: in r²SCAN+U+rVV10 and on the same k-points, another state, with a net moment of 3.0 μB per formula unit, has a gap that is 0.08 eV narrower."]}, "run_times": {"this_property": ["HSE06 single point with band energies (18 atoms, 18 k-points, bands at 6 k-points, spin-polarised): 95 s on 16 vCPUs (Intel Xeon)."]}}